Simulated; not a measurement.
{"title": "On YF₃(010), Hacac hands one acac to one Y atom, and leaves with one of the surface's halogen atoms", "sort": "barrier of a ligand exchange", "process": "A model of a step in thermal atomic layer etching. Materials and reagents are varied systematically, so this pair needn't be a known or workable etch.", "equation": "F* + Hacac → acac* + HF", "notation": "A star marks what is bound to the surface. Each gas is the one written molecule, though some would condense or form dimers, as those of Al and Ga do strongly. acac is acetylacetonate.", "surface": "YF₃(010). The reacting atom is one of the top Y atoms, chosen for its low coordination. It starts with 8 F as neighbours, of which no F is terminal. Only paths that hand the ligand to that atom were searched.", "series": [{"series": "On fluorides and fluorinated surfaces, Hacac hands one acac to a metal atom, and leaves with one of the surface's halogen atoms", "what_changes": "the surface", "here": "YF₃(010)"}, {"series": "On YF₃(010), a reagent hands one acac to one Y atom, and leaves with one of the surface's halogen atoms", "what_changes": "the reagent", "here": "Hacac"}, {"series": "On YF₃(010), HL hands one L to one Y atom, and leaves with one of the surface's halogen atoms", "what_changes": "the ligand L", "here": "acac"}], "method": {"slab": "The slab was cut from the crystal, at r²SCAN+rVV10's lattice, as a stoichiometric and nonpolar one whose ending the learned potential PET-MAD chose. Both its sides were relaxed in r²SCAN+rVV10 before its lowest atoms were held. For this record DFT relaxed all but the 36 held atoms of the slab's 144 (Y₃₆F₁₀₈), in a periodic cell of 13.02 by 13.46 Å at 71° (1.66 nm²) that is 27.5 Å high.", "dft": "Plane-wave PAW DFT, with a cutoff of 570 eV (around which the plane waves fade out), the Γ point alone, Gaussian smearing of 0.02 eV and a dipole correction. Each gas is one molecule in a box, at the same cutoff. Structures were converged on r²SCAN+rVV10's own forces, to 0.03 eV/Å unless a doubt says otherwise, by our optimiser, in which a learned potential only chooses the next point. Each energy is then a single point with a search for lower electronic states, magnetic ones included. The values in HSE06-D3(BJ), rev-vdW-DF2, RPBE and ωB97M-V are such single points on r²SCAN+rVV10's structures, and not those methods' own minima or saddles. RPBE has no dispersion term, so can put a state that dispersion binds, as it does a large adsorbed molecule, far too high.", "search": "Paths were searched with the potential PET-MAD (PET-MAD-S 1.6, learned from r²SCAN without spin), with D3(BJ) added. From 32 choices of reacting atoms it relaxed 224 poses with the bonds half made, tried to climb from 42 of them to saddles, and drove the bonds from 52 other starts, and found 8 paths, repeats included. The choices were of these sorts: H goes to a bridging F of the same Y atom; H goes to a bridging F that isn't bonded to that Y atom. 4 of the lowest paths were then tried in DFT. The record gives one that runs downhill from the gas if there is one, and otherwise the lowest, preferring those without side reactions. Each saddle has a negative curvature in DFT, and was followed down on both sides. A lower path, or another reaction altogether, may exist. Any barrier between the gas and the path's start wasn't searched for in DFT. Where a path's products lie above its saddle, it was ranked mostly by their energy in the potential. The potential also searched for deeper bound states, from about 30 starts in which the ligand had already passed. In r²SCAN+rVV10, none had a rise to the products over 0.1 eV above the path's largest.", "zero_point_terms": "They are harmonic, from the vibrations of 18 atoms at and around the reacting bonds, with all the others held.", "warnings": "The optimiser's points go through the program's interface for dynamics, which can warn of a trajectory's energy whenever the search jumps to an unrelated structure. A real change of electronic state at a given structure shows against its single point, and is then listed as a doubt."}, "known_errors": ["This sort missed our check against the temperatures at which chlorosilanes begin to exchange Cl for F on fluoride powders, which tests only an order. Over 14 cases, the path's highest point over the free reagent in r²SCAN+rVV10 put 16 of 22 like pairs (73%) in the measured order, where the mark was 75% and chance gives 50%. No other reagent or sort of surface was tested. Si(CH₃)₄, which doesn't react, lay above SiCl₄ on 5 of the 5 fluorides that have both values, where the mark was 5 of 6. No single step's measured barrier was found.", "A search with twice the effort and another seed led DFT to a highest saddle or a product over 0.1 eV lower in 8 of 28 repeated cases (by up to 1.19 eV), and to another sort of outcome in 3. On bare oxides alone, it found a lower one in 4 of 7. A finer k-mesh changed 14 cases' energies by 0.003 eV on average (0.4% of their mean size), and by at most 0.01.", "Molecules and crystals passed our check of the changes between like cases, against measured or tabulated enthalpies, which include the vibrations that these energies lack. r²SCAN+rVV10's mean errors, with their shares of the enthalpies' mean size, were 0.17 eV (5%) for 19 sublimations of halides, 0.10 eV (9%) for 13 gaseous dimers and adducts, 0.31 eV (33%) for 9 gas reactions that each exchange two to four F for Cl (half of it from InF₃ alone) and 0.33 eV (35%) for 4 reactions that form gaseous acetylacetonates. In the first two groups its values mostly lie above the enthalpies. On r²SCAN+rVV10's structures the four shares were 4, 8, 50 and 52% in HSE06-D3(BJ); 11, 10, 39 and 46% in rev-vdW-DF2; 43, 42, 41 and 53% in RPBE; 4, 5, 35 and 24% in ωB97M-V.", "Energies are electronic ones, extrapolated to no smearing, with no zero-point, thermal or entropy terms and no spin–orbit coupling. They hold for this slab and coverage, and the slab's size wasn't varied for this case."], "reacting_bonds": {"site_and_mechanism": "H goes to a bridging F of the same Y atom", "bonds_to_form": ["O152–Y27", "H145–F124"], "bonds_to_break": ["H145–O152"], "bonds_free_to_break_or_stay": ["F124–Y11", "F124–Y27"]}, "outcome": "One saddle was found on the path. The step's largest rise is from the adsorbed complex to the products apart.", "values": [{"quantity": "barrier", "definition": "The energy of the saddle less that of the adsorbed complex. The path itself starts 0.35 eV above the latter, and no barrier between those two was calculated.", "eV": {"r²SCAN+rVV10": 0.57, "HSE06-D3(BJ)": 0.52, "rev-vdW-DF2": 0.51, "RPBE": 0.45, "ωB97M-V": 0.63}, "agreement": "The slab's 4 methods with dispersion span 0.12 eV, or 21% of r²SCAN+rVV10's value.", "zero_point_term_to_add_eV": {"r²SCAN+rVV10": -0.05}}, {"quantity": "saddle's energy from the gas", "definition": "The energy of the saddle less that of the reactants apart. It's negative where the saddle lies below the gas's level.", "eV": {"r²SCAN+rVV10": -0.8, "HSE06-D3(BJ)": -0.73, "rev-vdW-DF2": -0.57, "RPBE": 0.57, "ωB97M-V": -0.8}, "agreement": "The slab's 4 methods with dispersion agree on the sign, and span 0.23 eV, or 29% of r²SCAN+rVV10's value. RPBE, without dispersion, has the opposite sign to r²SCAN+rVV10.", "zero_point_term_to_add_eV": {"r²SCAN+rVV10": 0.01}}, {"quantity": "reverse barrier", "definition": "The energy of the saddle less that of the path's end.", "eV": {"r²SCAN+rVV10": 0.16, "HSE06-D3(BJ)": 0.19, "rev-vdW-DF2": 0.18, "RPBE": 0.21, "ωB97M-V": 0.13}, "agreement": "The slab's 4 methods with dispersion span 0.06 eV, or 38% of r²SCAN+rVV10's value.", "zero_point_term_to_add_eV": {"r²SCAN+rVV10": 0.01}}, {"quantity": "largest rise", "definition": "Each method's own largest rise from one state to a later one, between the reactants and the products, among the states that it calculated. In r²SCAN+rVV10 it's from the adsorbed complex to the products apart.", "eV": {"r²SCAN+rVV10": 1.34, "HSE06-D3(BJ)": 1.13, "rev-vdW-DF2": 1.14, "RPBE": 0.78, "ωB97M-V": 1.3}, "agreement": "The slab's 4 methods with dispersion span 0.21 eV, or 16% of r²SCAN+rVV10's value.", "zero_point_term_to_add_eV": {"r²SCAN+rVV10": -0.11}}, {"quantity": "adsorption energy", "definition": "The energy of the adsorbed complex less that of the reactants apart. It's negative where the gas binds, before it reacts. Only places near the reacting sites were searched.", "eV": {"r²SCAN+rVV10": -1.37, "HSE06-D3(BJ)": -1.24, "rev-vdW-DF2": -1.08, "RPBE": 0.12, "ωB97M-V": -1.43}, "agreement": "The slab's 4 methods with dispersion agree on the sign, and span 0.35 eV, or 26% of r²SCAN+rVV10's value. RPBE, without dispersion, has the opposite sign to r²SCAN+rVV10.", "zero_point_term_to_add_eV": {"r²SCAN+rVV10": 0.06}}, {"quantity": "reaction energy", "definition": "The energy of the products apart less that of the reactants apart. It's negative where the step releases energy. The surface after was relaxed from this path's end, and may not be in its lowest form.", "eV": {"r²SCAN+rVV10": -0.03, "HSE06-D3(BJ)": -0.12, "rev-vdW-DF2": 0.06, "RPBE": 0.78, "ωB97M-V": -0.13}, "agreement": "The slab's 4 methods with dispersion disagree on the sign, and span 0.19 eV.", "zero_point_term_to_add_eV": {"r²SCAN+rVV10": -0.05}}, {"quantity": "reaction energy before anything leaves", "definition": "The energy of the path's end less that of the reactants apart.", "eV": {"r²SCAN+rVV10": -0.96, "HSE06-D3(BJ)": -0.92, "rev-vdW-DF2": -0.75, "RPBE": 0.36, "ωB97M-V": -0.93}, "agreement": "The slab's 4 methods with dispersion agree on the sign, and span 0.21 eV, or 22% of r²SCAN+rVV10's value. RPBE, without dispersion, has the opposite sign to r²SCAN+rVV10.", "zero_point_term_to_add_eV": {"r²SCAN+rVV10": 0.01}}, {"quantity": "desorption energy of what leaves", "definition": "The energy of the products apart less that of the path's end. It includes the surface's relaxation afterwards, and no barrier to it was searched for.", "eV": {"r²SCAN+rVV10": 0.93, "HSE06-D3(BJ)": 0.8, "rev-vdW-DF2": 0.81, "RPBE": 0.42, "ωB97M-V": 0.8}, "agreement": "The slab's 4 methods with dispersion agree on the sign, and span 0.13 eV, or 14% of r²SCAN+rVV10's value. RPBE, without dispersion, has the same sign as r²SCAN+rVV10.", "zero_point_term_to_add_eV": {"r²SCAN+rVV10": -0.06}}, {"quantity": "reaction energy once the surface has settled", "definition": "The same equation's energy, with the surface after in the lowest form that a separate search found for the ligand on that atom. It was relaxed by DFT, at a cutoff of 570 eV throughout, and no path to it was calculated. This record's doubts don't cover that form.", "eV": {"r²SCAN+rVV10": -0.08, "rev-vdW-DF2": 0.02, "RPBE": 0.75, "HSE06-D3(BJ)": -0.16, "ωB97M-V": -0.19}, "agreement": "The slab's 4 methods with dispersion lie on both sides of zero, and span 0.21 eV. RPBE, without dispersion, has the opposite sign to r²SCAN+rVV10."}], "rate_constants": {"about": "log₁₀ of rates in s⁻¹ over one saddle at one site, by harmonic transition-state theory. Each takes its method's energies, and r²SCAN+rVV10's quantum vibrations of the atoms that the zero-point terms cover, with those under 50 cm⁻¹ raised to that. The spread is that of the methods with dispersion. It isn't the whole error, since tunnelling, other paths, anharmonic motion and the other atoms' entropy are left out. None is given where a barrier is too low for the theory, or from a molecule that the method binds by under 3kT. They haven't been checked against measurements, and aren't rates of growth or etching.", "tables": [{"of": "From the gas over the saddle. It's for a free site and an ideal gas at 1 Torr, and holds while adsorbed molecules mostly desorb again. None is given where they would mostly fill the site. The products lie above this saddle, so the whole step can be far slower.", "rates": [{"celsius": 250, "log10_per_second": {"r²SCAN+rVV10": null, "HSE06-D3(BJ)": null, "rev-vdW-DF2": 4.2, "RPBE": -6.8, "ωB97M-V": null}}, {"celsius": 350, "log10_per_second": {"r²SCAN+rVV10": null, "HSE06-D3(BJ)": null, "rev-vdW-DF2": 3.4, "RPBE": -5.8, "ωB97M-V": null}}]}, {"of": "From the adsorbed complex over the saddle. The molecule can desorb instead, so this doesn't rank gases by how readily they react. The products lie above this saddle, so the whole step can be far slower.", "rates": [{"celsius": 150, "log10_per_second": {"r²SCAN+rVV10": 5.8, "HSE06-D3(BJ)": 6.5, "rev-vdW-DF2": 6.6, "RPBE": null, "ωB97M-V": 5.1}, "spread_in_decades": 1.5}, {"celsius": 250, "log10_per_second": {"r²SCAN+rVV10": 7.0, "HSE06-D3(BJ)": 7.6, "rev-vdW-DF2": 7.7, "RPBE": null, "ωB97M-V": 6.4}, "spread_in_decades": 1.3}, {"celsius": 350, "log10_per_second": {"r²SCAN+rVV10": 7.8, "HSE06-D3(BJ)": 8.3, "rev-vdW-DF2": 8.4, "RPBE": null, "ωB97M-V": 7.3}, "spread_in_decades": 1.1}]}, {"of": "Backwards from the path's end over the saddle. The molecule can desorb instead, so this doesn't rank gases by how readily they react.", "rates": [{"celsius": 150, "log10_per_second": {"r²SCAN+rVV10": 10.5, "HSE06-D3(BJ)": 10.1, "rev-vdW-DF2": 10.3, "RPBE": 9.9, "ωB97M-V": 10.9}, "spread_in_decades": 0.8}, {"celsius": 250, "log10_per_second": {"r²SCAN+rVV10": 10.9, "HSE06-D3(BJ)": 10.6, "rev-vdW-DF2": 10.7, "RPBE": 10.4, "ωB97M-V": 11.2}, "spread_in_decades": 0.6}, {"celsius": 350, "log10_per_second": {"r²SCAN+rVV10": 11.2, "HSE06-D3(BJ)": 10.9, "rev-vdW-DF2": 11.1, "RPBE": 10.8, "ωB97M-V": 11.4}, "spread_in_decades": 0.5}]}]}, "states": {"about": "All of these are r²SCAN+rVV10's, unless a key names another method. An atom's number is its place in the cell, and a bonded neighbour is any atom within about 1.3 times the sum of the covalent radii, which at a saddle can be a mere contact. Energies count from the surface before the step, with any arriving gas far away. An imaginary wavenumber is from DFT's curvature along a direction that the optimiser's model gave, so its size is a lower limit. Stiff vibrations are the harmonic ones above 1300 cm⁻¹, of the atoms around the reacting bonds alone. A slab's gap and edges are those of the whole thin slab at its k-points, surface states and underside included, so they aren't the material's own. Where a molecule has no bound empty level, its LUMO is a state of its box. The dipole is the whole cell's, and is positive where its positive end is on top.", "in_order": [{"state": "the surface before the step", "is": "a minimum", "lengths_Å": {"F124–Y11": 2.22, "F124–Y27": 2.22}, "bonded_neighbours_Å": {"Y11": "8 F at 2.22 to 2.46", "Y27": "8 F at 2.22 to 2.46", "F124": "Y27 2.22, Y11 2.22"}, "bader_charges_e": {"Y11": 2.42, "Y27": 2.42, "F124": -0.8}, "gap_eV": {"r²SCAN+rVV10": 7.86, "HSE06-D3(BJ)": 9.2}, "band_edges_from_the_vacuum_eV": {"r²SCAN+rVV10": {"highest_filled": -9.49, "lowest_empty": -1.62}, "HSE06-D3(BJ)": {"highest_filled": -10.59, "lowest_empty": -1.39}}, "dipole_e_Å": 0.0}, {"state": "the arriving gas", "is": "a molecule of C₅H₈O₂", "lengths_Å": {"H145–O152": 1.03}, "bonded_neighbours_Å": {"H145": "O152 1.03", "O152": "H145 1.03, C150 1.31"}, "bader_charges_e": {"H145": 0.64, "O152": -1.2}, "homo_lumo_gap_eV": {"r²SCAN+rVV10": 4.08, "HSE06-D3(BJ)": 4.96}}, {"state": "the adsorbed complex", "is": "a minimum off the path, the lowest that was found with the gas whole, which may lie at another site", "energy_eV": -1.37, "lengths_Å": {"H145–O152": 0.99, "O146–Y27": 2.32, "O152–Y8": 2.65}, "bonded_neighbours_Å": {"Y8": "8 F at 2.24 to 2.47, O152 2.65", "Y27": "8 F at 2.26 to 2.47, O146 2.32", "H145": "O152 0.99", "O146": "C147 1.24, Y27 2.32", "O152": "H145 0.99, C150 1.34, Y8 2.65"}, "bader_charges_e": {"Y8": 2.42, "Y27": 2.43, "H145": 0.67, "O146": -1.26, "O152": -1.23, "sum over the atoms from the gas": 0.07}, "gap_eV": {"r²SCAN+rVV10": 3.99, "HSE06-D3(BJ)": 4.88}, "dipole_e_Å": 0.79, "other_bonds_since_the_reactants": "Y8–O152 and Y27–O146 formed"}, {"state": "the path's start", "is": "a minimum", "energy_eV": -1.02, "lengths_Å": {"O152–Y27": 3.46, "H145–F124": 1.9, "H145–O152": 0.99, "F124–Y11": 2.29, "F124–Y27": 2.21}, "other_bonds_since_the_reactants": "Y11–O146 formed"}, {"state": "the saddle", "is": "a saddle", "energy_eV": -0.8, "lengths_Å": {"O152–Y27": 2.41, "H145–F124": 1.33, "H145–O152": 1.06, "F124–Y11": 2.73, "F124–Y27": 3.25}, "angles_deg": {"H145–O152–Y27": 96, "F124–Y27–O152": 46, "O152–H145–F124": 159, "Y11–F124–H145": 101, "Y27–F124–H145": 56}, "imaginary_wavenumber_per_cm": 51, "bonded_neighbours_Å": {"Y11": "8 F at 2.22 to 2.73, O146 2.24", "Y27": "F102 2.21, F57 2.26, F128 2.27, F95 2.28, F101 2.29, F61 2.29, F67 2.36, O152 2.41", "F124": "Y8 2.26, Y11 2.73", "H145": "O152 1.06", "O152": "H145 1.06, C150 1.34, Y27 2.41"}, "bader_charges_e": {"Y11": 2.42, "Y27": 2.42, "F124": -0.8, "H145": 0.69, "O152": -1.28}, "gap_eV": {"r²SCAN+rVV10": 3.95, "HSE06-D3(BJ)": 4.85}, "dipole_e_Å": 0.8, "other_bonds_since_the_reactants": "Y8–F124 and Y11–O146 formed"}, {"state": "the path's end", "is": "a minimum", "energy_eV": -0.96, "lengths_Å": {"O152–Y27": 2.28, "H145–F124": 1.04, "H145–O152": 1.35, "F124–Y11": 3.78, "F124–Y27": 3.75}, "bonded_neighbours_Å": {"Y11": "O146 2.19, F68 2.23, F123 2.25, F61 2.26, F65 2.28, F72 2.30, F58 2.40, F67 2.53", "Y27": "F102 2.24, F128 2.26, F61 2.27, F95 2.30, F101 2.30, F57 2.31, F67 2.43, O152 2.28", "F124": "H145 1.04, Y8 2.29", "H145": "F124 1.04", "O152": "C150 1.31, Y27 2.28"}, "bader_charges_e": {"Y11": 2.41, "Y27": 2.41, "F124": -0.77, "H145": 0.72, "O152": -1.28}, "gap_eV": {"r²SCAN+rVV10": 3.82, "HSE06-D3(BJ)": 4.67}, "dipole_e_Å": 0.6, "other_bonds_since_the_reactants": "Y8–F124 and Y11–O146 formed"}, {"state": "the surface after the step", "is": "a minimum", "lengths_Å": {"O152–Y27": 2.24}, "bonded_neighbours_Å": {"Y11": "F61 2.22, F68 2.24, F123 2.25, F65 2.27, F72 2.28, F67 2.39, F58 2.48, O146 2.32", "Y27": "O152 2.24, O146 2.45, F128 2.27, F57 2.31, F61 2.32, F102 2.32, F95 2.38, F101 2.41, F67 2.52", "O152": "C150 1.25, Y27 2.24"}, "bader_charges_e": {"Y11": 2.41, "Y27": 2.41, "O152": -1.24}, "gap_eV": {"r²SCAN+rVV10": 3.8, "HSE06-D3(BJ)": 4.65}, "band_edges_from_the_vacuum_eV": {"r²SCAN+rVV10": {"highest_filled": -6.2, "lowest_empty": -2.4}, "HSE06-D3(BJ)": {"highest_filled": -6.68, "lowest_empty": -2.03}}, "dipole_e_Å": 0.61, "other_bonds_since_the_reactants": "Y11–O146 and Y27–O146 formed"}, {"state": "the leaving gas", "is": "a molecule of HF", "lengths_Å": {"H145–F124": 0.92}, "stiff_vibrations_per_cm": [4093], "bonded_neighbours_Å": {"F124": "H145 0.92", "H145": "F124 0.92"}, "bader_charges_e": {"F124": -0.72, "H145": 0.72}, "homo_lumo_gap_eV": {"r²SCAN+rVV10": 9.74, "HSE06-D3(BJ)": 10.74}}]}, "structures": {"about": "Positions in Å of the reacting groups and the atoms that hold them, with the vacuum along +z. The minima and saddles are r²SCAN+rVV10's. The slab is periodic in its plane, so two bonded atoms may be printed a cell apart.", "the path's start": "Y8 13.34 8.74 14.12; Y11 9.03 8.78 14.27; Y27 10.53 5.55 14.09; F124 10.57 7.41 15.28; H145 9.62 7.00 16.87; O146 8.42 8.27 16.49; C147 7.55 8.02 17.37; C148 6.51 9.05 17.70; C149 7.57 6.81 18.11; C150 8.63 5.94 18.08; C151 8.68 4.66 18.83; O152 9.73 6.17 17.40; H153 6.89 9.64 18.54; H154 5.58 8.59 18.01; H155 6.35 9.72 16.86; H156 6.74 6.58 18.76; H157 8.83 3.85 18.12; H158 7.76 4.49 19.39; H159 9.53 4.66 19.51", "the saddle": "Y8 13.14 8.69 14.19; Y11 9.10 8.88 14.15; Y27 10.53 5.38 14.09; F124 11.36 8.18 15.50; H145 10.95 7.10 16.17; O146 8.81 8.11 16.24; C147 8.42 7.67 17.33; C148 7.26 8.31 18.02; C149 9.03 6.54 17.97; C150 10.05 5.78 17.48; C151 10.50 4.52 18.12; O152 10.77 6.08 16.38; H153 7.54 8.62 19.03; H154 6.45 7.59 18.12; H155 6.90 9.16 17.44; H156 8.59 6.20 18.89; H157 10.43 3.71 17.39; H158 9.90 4.28 18.99; H159 11.55 4.61 18.39", "the path's end": "Y8 13.32 8.73 14.22; Y11 8.98 8.85 14.11; Y27 10.54 5.42 14.13; F124 12.12 8.19 16.09; H145 11.65 7.27 16.18; O146 9.26 8.04 16.13; C147 8.95 7.70 17.30; C148 7.84 8.45 17.97; C149 9.57 6.61 17.96; C150 10.52 5.79 17.40; C151 10.96 4.52 18.05; O152 11.09 6.05 16.25; H153 7.73 8.19 19.02; H154 6.91 8.22 17.43; H155 8.02 9.52 17.85; H156 9.20 6.35 18.95; H157 10.69 3.69 17.39; H158 10.51 4.38 19.02; H159 12.05 4.52 18.13"}, "run_times": ["search for a molecule's low forms with the learned potential OrbMol-v2, 2 runs (2 to 15 atoms): 16 to 105 s each on 8 vCPUs (AMD EPYC).", "search for the step's paths with the learned potential PET-MAD and D3(BJ) (159 atoms): 13,498 s on 16 vCPUs (AMD EPYC).", "r²SCAN+rVV10 relaxation, with the learned potential PET-MAD choosing the steps, 11 runs (144 to 159 atoms): 45 to 773 s each on 16 vCPUs (AMD EPYC, Intel Xeon).", "r²SCAN+rVV10 single point, with a search for lower electronic states, 14 runs (144 to 159 atoms): 117 to 1,340 s each on 16 vCPUs (AMD EPYC, Intel Xeon).", "r²SCAN+rVV10 relaxation of a molecule in the DFT code, with the learned potential PET-MAD choosing the steps, 3 runs (2 to 15 atoms): 15 to 29 s each on 8 vCPUs (AMD EPYC).", "r²SCAN+rVV10 single point of a molecule in the DFT code, with a search for lower electronic states, 5 runs (2 to 15 atoms): 14 to 48 s each on 8 vCPUs (AMD EPYC).", "r²SCAN+rVV10 search for saddles and their ends in the DFT code, with the learned potential PET-MAD choosing the steps (159 atoms): 1,544 s on 16 vCPUs (Intel Xeon).", "rev-vdW-DF2 single point of a molecule in the DFT code, with a search for lower electronic states, 4 runs (2 to 15 atoms): 14 to 31 s each on 8 vCPUs (AMD EPYC).", "RPBE single point of a molecule in the DFT code, with a search for lower electronic states, 4 runs (2 to 15 atoms): 8 to 18 s each on 8 vCPUs (AMD EPYC).", "HSE06-D3(BJ) single point of a molecule in the DFT code, with a search for lower electronic states, 3 runs (2 to 15 atoms): 13 to 35 s each on 8 vCPUs (AMD EPYC).", "ωB97M-V single point of a molecule in the DFT code, with a search for lower electronic states, 3 runs (2 to 15 atoms): 36 to 111 s each on 8 vCPUs (AMD EPYC).", "rev-vdW-DF2 single point, with a search for lower electronic states, 3 runs (144 to 157 atoms): 46 to 124 s each on 16 vCPUs (AMD EPYC).", "RPBE single point, with a search for lower electronic states, 3 runs (144 to 157 atoms): 39 to 57 s each on 16 vCPUs (AMD EPYC).", "HSE06-D3(BJ) single point, with a search for lower electronic states, 3 runs (144 to 157 atoms): 20 to 25 s each on one H200.", "ωB97M-V single point, with a search for lower electronic states, 3 runs (144 to 157 atoms): 43 to 77 s each on one H200.", "rev-vdW-DF2 single points on 4 structures in the DFT code, with a search for lower electronic states (159 atoms): 327 s on 16 vCPUs (AMD EPYC).", "RPBE single points on 4 structures in the DFT code, with a search for lower electronic states (159 atoms): 523 s on 16 vCPUs (Intel Xeon).", "HSE06-D3(BJ) single points on 4 structures in the DFT code, with a search for lower electronic states (159 atoms): 1,961 s on 16 vCPUs (AMD EPYC).", "a run of the DFT code that needed more memory (157 atoms): 1,444 s on 16 vCPUs (AMD EPYC).", "ωB97M-V single points on 4 structures in the DFT code, with a search for lower electronic states (159 atoms): 336 s on one H100.", "r²SCAN+rVV10 force constants by finite differences in the DFT code, 5 runs (144 to 159 atoms): 180 to 4,779 s each on 16 vCPUs (AMD EPYC, Intel Xeon).", "r²SCAN+rVV10 force constants by finite differences in the DFT code, 2 runs (2 to 15 atoms): 41 to 389 s each on 8 vCPUs (AMD EPYC).", "search for bound states with the learned potential PET-MAD and D3(BJ) (159 atoms): 372 s on 16 vCPUs (AMD EPYC).", "search for low forms with the learned potential PET-MAD and D3(BJ) (157 atoms): 2,102 s on 16 vCPUs (AMD EPYC).", "r²SCAN+rVV10 relaxation of a molecule in the DFT code, with the learned potential OrbMol-v2 choosing the steps, 2 runs (2 to 15 atoms): 12 to 28 s each on 16 vCPUs (AMD EPYC).", "HSE06-D3(BJ) single point of a molecule in the DFT code, with a search for lower electronic states (15 atoms): 13 s on one H200.", "ωB97M-V single point of a molecule in the DFT code, with a search for lower electronic states (15 atoms): 21 s on one H200."]}